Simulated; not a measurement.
{"formula": "Pb2MgIrO6", "space_group": "P2_1/c", "property": "electric field gradients and quadrupole couplings", "method": {"name": "r²SCAN", "program": "dft", "known_error": "These runs use the DFT code's usual PAW data, as the ground state did."}, "notes": ["The gradients are for atoms at rest. Vzz is the tensor's principal value of largest size. A coupling is the size of eQVzz/h, for the isotope's tabulated quadrupole moment Q (Stone, IAEA, INDC(NDS)-0833, 2021). A site's number counts its element's sites in the structure's order.", "Spin–orbit coupling is left out, which can move the gradients at and beside Pb and Ir. In our tests it moved some heavy elements' by next to nothing, and Bi's in Bi₂Se₃ by over half.", "We haven't compared a gradient at Pb with measurement, so the known error doesn't cover it.", "The gradients are those of the magnetic state, whose order, uneven filling of the orbitals or slight distortion can give a site a gradient or an asymmetry that the structure's symmetry forbids. Where it makes a site's atoms differ, the largest is given. An NQR line leaves out the hyperfine field of that order, which would split it.", "The gradient at Ir depends on how its open d shell is filled, which spin–orbit coupling, left out here, can change. In our tests on four salts of Fe with nearly degenerate d orbitals, the splittings were mostly 1.6 to 3 times too large.", "The remaining notes are on the crystal's structure and ground state.", "Without a U, r²SCAN can turn an insulating oxide or halide with moments into a metal.", "The magnetic orders were compared without spin–orbit coupling, which is strong on Ir, and can change which is lowest.", "r²SCAN can give a metal moments that are too large, or that the real one lacks, and can choose the wrong order."], "caution": "Some of these results are doubtful; see the notes after them.", "values": {"sites": {"Pb": {"Vzz_1e21_V_per_m2": -8.04, "asymmetry": 0.05}, "Mg": {"Vzz_1e21_V_per_m2": -0.34, "asymmetry": 0.75, "isotope": "25Mg", "quadrupole_coupling_size_MHz": 1.65, "highest_NQR_line_MHz": 0.454}, "Ir": {"Vzz_1e21_V_per_m2": 2.22, "asymmetry": 0.92, "Vzz_axis": "at 81° to its shortest bond (to O)", "isotope": "191Ir", "quadrupole_coupling_size_MHz": 43.9, "highest_NQR_line_MHz": 24.8}, "O1": {"Vzz_1e21_V_per_m2": 5.88, "asymmetry": 0.31, "isotope": "17O", "quadrupole_coupling_size_MHz": 3.64, "highest_NQR_line_MHz": 1.07}, "O2": {"Vzz_1e21_V_per_m2": 5.85, "asymmetry": 0.33, "isotope": "17O", "quadrupole_coupling_size_MHz": 3.62, "highest_NQR_line_MHz": 1.06}, "O3": {"Vzz_1e21_V_per_m2": 5.66, "asymmetry": 0.12, "isotope": "17O", "quadrupole_coupling_size_MHz": 3.51, "highest_NQR_line_MHz": 1.05}}}, "structure": {"cell": {"a": 5.665, "b": 5.614, "c": 9.72, "beta": 126.19}, "sites": [["Pb", "4e", 0.2386, 0.0084, 0.7507], ["Mg", "2a", 0, 0, 0], ["Ir", "2d", 0.5, 0, 0.5], ["O", "4e", 0.2144, 0.2352, 0.4601], ["O", "4e", 0.2284, 0.7505, 0.4596], ["O", "4e", 0.3284, 0.0049, 0.2604]], "relaxed_in": "r²SCAN", "starting_structure": "a calculated one from the Alexandria database"}, "ground_state": {"method": "r²SCAN", "program": "dft", "energy_above_hull_meV_per_atom": 45, "magnetic_order": "antiferromagnetic"}, "notes_on_the_results": {"notes": ["By Löwdin's projections in the DFT code, Ir's d orbitals hold 6.63 electrons, and dxy + dx²−y² − (dxz + dyz)/2 − dz² is −0.03, with z along the axis of Vzz. These counts move charge from anions to cations, so they compare only between sites with like neighbours, and to about 0.03 electron. A positive imbalance makes Vzz more positive, but uneven p orbitals, which aren't counted, often outweigh it.", "The gradient at Ir is less sure than the known error says.", "At Pb, Mg, O1, O2 and O3, a coarser mesh of k-points may change the gradient by up to a quarter, or by 0.04 × 10²¹ V/m² where it is small.", "Where the asymmetry is near 1, Vzz's sign and axis say little.", "The remaining notes are on the crystal's structure and ground state.", "Spin–orbit coupling takes the ground state's density of states at the Fermi level from 0.06 to 0.11 per eV per atom."]}, "run_times": {"this_property": ["r²SCAN single point with electric field gradients (20 atoms, 768 k-points, spin-polarised): 80 s on 16 vCPUs (AMD EPYC).", "r²SCAN single point with electric field gradients on a coarser k-mesh as a check (20 atoms, 350 k-points, spin-polarised): 2.2 min on 16 vCPUs (Intel Xeon).", "r²SCAN single point (20 atoms, 350 k-points, spin-polarised): 4.3 min on 16 vCPUs (Intel Xeon).", "Together these used 2.1 vCPU-hours."]}}